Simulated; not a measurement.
{"formula": "Gd2CuO4", "space_group": "Cmce", "property": "lattice thermal conductivity", "of": {"temperature_K": 300}, "method": {"name": "the phonons' Boltzmann equation with three-phonon, four-phonon and isotope scattering but none by spins, and wave-like tunnelling between branches, on forces from r²SCAN", "program": "The DFT code, phono3py 4.13 and FourPhonon 1.3, with our own scripts for the force constants", "known_error": "In our test of r²SCAN near 300 K on 44 crystals that are bonded in three dimensions, it lay typically 13% above single crystals' measured values and 50% above polycrystals', and one in ten was off by a factor of 2. None of those was a metal or a magnet, or held hydrogen."}, "notes": ["The crystal is taken as perfectly ordered, and any mixing of its elements on one kind of site, as in a solid solution, would usually lower the conductivity, and greatly if their masses differ widely.", "The conductivity is a mean over directions, for the perfect lattice as it is at 0 K, whether or not that survives to this temperature.", "The force constants were fitted to the forces in 100 randomly displaced supercells, with Born charges found by perturbation theory with PBEsol+U, on the crystal as relaxed in that, with a U of 7 eV on Cu.", "The strongest bonds set the cubic forces' share, which says little of a loosely held atom.", "The carriers' medians are weighted by the heat that each mode carries, and that of the free path needn't be the product of the other two. These medians follow whichever modes still carry the heat, so more scattering can raise them.", "Branches are counted from the lowest at each wavevector.", "The phonons' mesh has 486 wavevectors, and a listed mode's share of the heat is that of all its equivalent wavevectors together. The modes nearest Γ also stand for the longer waves that the mesh misses, so their shares, and those of the lowest frequencies, depend on the mesh.", "Tunnelling between branches is in the conductivity, and is left out of the shares of the heat and of the medians.", "The grains' walls are taken to scatter every phonon. The values by axis within one grain have the bulk crystal's tunnelling.", "The heat capacity and the diffusivity too are the vibrations' alone.", "Wavevectors q are in the reciprocal axes of the conventional cell.", "The remaining notes are on the crystal's structure and ground state.", "r²SCAN can choose the wrong magnetic order, or give one to a crystal that really has none."], "caution": "The crystal's structure or ground state is in some doubt; see the notes after the results.", "structure": {"cell": {"a": 11.949, "b": 5.494, "c": 5.493}, "sites": [["Gd", "8d", 0.3487, 0, 0], ["Cu", "4a", 0, 0, 0], ["O", "8e", 0.25, 0.2428, 0.25], ["O", "8f", 0, 0.2193, 0.7198]], "relaxed_in": "r²SCAN", "starting_structure": "a calculated one from the Open Quantum Materials Database"}, "values": {"conductivity_W_per_m_K": 6.9, "conductivity_by_axis_W_per_m_K": {"a": 5.1, "b": 7.3, "c": 8.4}, "isotopically_pure_conductivity_W_per_m_K": 7.0, "conductivity_in_100_nm_grains_W_per_m_K": 5.3, "conductivity_by_axis_within_one_100_nm_grain_W_per_m_K": {"a": 3.9, "b": 5.5, "c": 6.3}, "frequency_below_which_heat_is_carried_in_100_nm_grains_cm-1": {"50%": 80, "90%": 409}, "percent_of_heat_by_the_lowest_three_branches_in_100_nm_grains": 55, "lattice_thermal_diffusivity_mm2_per_s": 2.6, "isochoric_heat_capacity_MJ_per_m3_K": 2.66, "heat_carriers": {"median_free_path_nm": 18, "median_speed_km_per_s": 2.8, "median_lifetime_ps": 6.5, "percent_of_heat_capacity_that_carries_half_the_heat": 2.2}, "frequency_below_which_heat_is_carried_cm-1": {"50%": 61, "90%": 375}, "percent_of_heat_by_frequency_cm-1": {"0 to 50": 40, "50 to 100": 28, "100 to 150": 7, "150 to 200": 7, "200 to 250": 3, "250 to 300": 2, "300 to 350": 2, "350 to 400": 4, "400 to 450": 3, "450 to 500": 3, "over 500": 2}, "percent_of_heat_by_branch": {"1": 21, "2": 29, "3": 15, "4": 3, "5": 2, "6": 1, "7 to 42": 30}, "modes_that_carry_the_most_heat": [{"branch": 2, "at": "q = (0, 1/9, 1/9)", "equivalent_wavevectors": 4, "frequency_cm-1": 37, "speed_km_per_s": 3.7, "lifetime_ps": 70, "percent_of_heat": 4.0}, {"branch": 2, "at": "q = (1/3, 1/9, 0)", "equivalent_wavevectors": 4, "frequency_cm-1": 39, "speed_km_per_s": 3.7, "lifetime_ps": 39, "percent_of_heat": 2.8}, {"branch": 2, "at": "q = (1/3, 0, 1/9)", "equivalent_wavevectors": 4, "frequency_cm-1": 39, "speed_km_per_s": 3.6, "lifetime_ps": 40, "percent_of_heat": 2.7}, {"branch": 1, "at": "q = (1/3, 1/9, 1/9)", "equivalent_wavevectors": 8, "frequency_cm-1": 38, "speed_km_per_s": 3.3, "lifetime_ps": 25, "percent_of_heat": 2.3}, {"branch": 3, "at": "q = (0, 0, 1/9)", "equivalent_wavevectors": 2, "frequency_cm-1": 42, "speed_km_per_s": 5.9, "lifetime_ps": 28, "percent_of_heat": 2.3}, {"branch": 2, "at": "q = (1/3, 1/9, 1/9)", "equivalent_wavevectors": 8, "frequency_cm-1": 42, "speed_km_per_s": 2.9, "lifetime_ps": 28, "percent_of_heat": 2.1}, {"branch": 3, "at": "q = (0, 1/9, 0)", "equivalent_wavevectors": 2, "frequency_cm-1": 42, "speed_km_per_s": 6.0, "lifetime_ps": 24, "percent_of_heat": 1.9}, {"branch": 3, "at": "q = (1/3, 0, 0)", "equivalent_wavevectors": 2, "frequency_cm-1": 45, "speed_km_per_s": 4.5, "lifetime_ps": 18, "percent_of_heat": 1.3}], "heat_capacity_weighted_anharmonic_linewidth_percent_of_frequency": 2.4, "cubic_forces_at_classical_thermal_displacements_percent_of_harmonic": 16, "four_phonon_percent_of_heat_carrying_phonons_scattering": 11, "tunnelling_percent_of_conductivity": 6}, "ground_state": {"method": "r²SCAN", "program": "dft", "energy_above_hull_meV_per_atom": 0, "magnetic_order": "antiferromagnetic"}, "notes_on_the_results": {"notes": ["The forces are those of the antiferromagnetic state that was calculated, at 0 K. Its spins then have less symmetry than the crystal, so the fit averages the force constants over their domains, and misses the harmonic forces by 1.0%. Heat that the spins carry is left out, and so is their scattering of phonons. That scattering would lower the lattice's part, above all where the spins are disordered. In our test at 300 K, MnF₂, MnO and MnTe, and NiO and Fe₂O₃ with a U, came out at 0.7 to 1.4 times their measured conductivities, but Cr₂O₃ at 3.4 times.", "The conductivity would be 14% higher without four-phonon scattering, and 2% lower in the relaxation-time approximation.", "Our own correction for the longest sound waves, which phono3py's mesh samples poorly, gives 9% of the conductivity.", "Tunnelling isn't calculated again for the mean values without four-phonon scattering, with one isotope of each element and in grains, but is held at 0.40 W/(m K).", "By the fitted force constants, the lowest optical mode at Γ is 93 cm⁻¹, with 88% of its kinetic energy on Gd and 12% on O; and the lowest mode of the waves that double the cell, at the zone-boundary point q = (1, 0, 0), is 22 cm⁻¹, moving the atoms mostly along c, with 88% of its kinetic energy on Gd and 12% on O. Under 40 cm⁻¹ the fit can be off by tens of cm⁻¹, and can hide a weak instability.", "A separate calculation of its harmonic spectrum, by frozen waves, found no imaginary mode at its own wavevectors.", "The remaining notes are on the crystal's structure and ground state.", "Without a U, the gap in r²SCAN of a compound with moments on an open d shell can be several times too narrow."]}, "run_times": {"this_property": ["Drawing of randomly displaced supercells: 2 s on 4 vCPUs (AMD EPYC).", "r²SCAN single point, 104 runs (spin-polarised): from 21 s (42 atoms, 12 k-points) to 1.9 min (70 atoms, 2×2×2 k-mesh) on 16 vCPUs, summing to 77 min.", "PBEsol+U single point, 4 runs (14 atoms, spin-polarised): from 14 s (36 k-points, light settings) to 50 s (75 k-points) on 4 vCPUs (AMD EPYC), summing to 1.9 min.", "PBEsol+U single point, 2 runs (14 atoms, spin-polarised): 23 s (200 k-points) and 29 s (256 k-points) on 16 vCPUs (AMD EPYC).", "PBEsol+U search for the lowest filling of the orbitals, 2 runs (14 atoms, 3×3×3 k-mesh, spin-polarised, light settings): 19 to 20 s each on 4 vCPUs (AMD EPYC).", "PBEsol+U relaxation (14 atoms, 120 k-points, spin-polarised, 6 steps): 26 s on 16 vCPUs (AMD EPYC).", "PBEsol+U single point with band energies, 3 runs (14 atoms, 200 k-points, spin-polarised): from 20 s (bands at 10 k-points) to 42 s (bands at 200 k-points) on 16 vCPUs (AMD EPYC), summing to 84 s.", "PBEsol+U DFPT permittivity and Born charges with their ground state (14 atoms, 128 k-points, 512-point k-mesh for the field's response in a reduced basis, spin-polarised): 7.2 min on 16 vCPUs (AMD EPYC).", "phono3py and FourPhonon, phonon Boltzmann transport with three-phonon scattering and randomly sampled four-phonon processes, after a fit of force constants to given forces (14 atoms, 486 three-phonon q-points): 6.2 min on 16 vCPUs (AMD EPYC).", "Together these used 25 vCPU-hours."]}}